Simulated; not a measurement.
{"formula": "Ag2MnSnCl6", "space_group": "R-3", "property": "effective masses", "method": {"name": "r²SCAN+U+rVV10 without spin–orbit coupling or phonons, as the bare bands' conductivity masses, averaged over each edge's carriers at 300 K", "program": "The DFT code and BoltzTraP2 26.3.1"}, "notes": ["A carrier's mass is the harmonic mean over directions.", "The distance to the next band is the least at one k-point, among the states within 0.1 eV of the edge.", "The masses are averaged over magnetic domains.", "Spin–orbit coupling on its heavy atoms can change the masses markedly.", "The moments are held in their order, which a real crystal may have lost at 300 K. Another order, even of nearly the same energy, can halve or double a heavy mass.", "These masses can depend strongly on the U, and with the same U two codes differed by a quarter in one of our tests. Real carriers in such a crystal may hop as small polarons, which are left out.", "The remaining notes are on the crystal's structure and ground state.", "In our tests on five chlorides and bromides, the gap in r²SCAN with a U was up to 1.5 eV too narrow.", "r²SCAN+U+rVV10 can choose the wrong magnetic order, or give one to a crystal that really has none."], "caution": "Some of these results are doubtful; see the notes after them.", "values": {"electron_mass_mₑ": 0.78, "electron_masses_by_direction_mₑ": {"in the ab plane": 0.59, "along c": 2.1}, "electron_density_of_states_mass_mₑ": 0.85, "effective_density_of_conduction_states_at_300_K_per_cm3": 2e+19, "distance_to_the_next_conduction_band_of_its_spin_eV": 0.28, "hole_mass_mₑ": 3.4, "hole_masses_by_direction_mₑ": {"in the ab plane": 3.8, "along c": 2.7}, "hole_density_of_states_mass_mₑ": 4.1, "effective_density_of_valence_states_at_300_K_per_cm3": 2.1e+20, "distance_to_the_next_valence_band_of_its_spin_eV": 0.07}, "structure": {"cell": {"a": 6.728, "c": 19.02}, "sites": [["Ag", "6c", 0, 0, 0.3138], ["Mn", "3a", 0, 0, 0], ["Sn", "3b", 0, 0, 0.5], ["Cl", "18f", 0.0152, 0.3164, 0.0768]], "relaxed_in": "r²SCAN+U+rVV10 (U = 1.7 eV on Mn)", "starting_structure": "a calculated one from the Alexandria database"}, "ground_state": {"method": "r²SCAN+U+rVV10", "program": "dft", "energy_above_hull_meV_per_atom": 45, "magnetic_order": "antiferromagnetic"}, "notes_on_the_results": {"notes": ["The magnetic cell is twice as large as the crystal's primitive cell. That folds the bands, so the next band can be the same one, brought from another wavevector.", "The remaining notes are on the crystal's structure and ground state.", "The crystal's relaxation moved far from the starting structure.", "The crystal's relaxation began in space group R3 with 10 atoms in the primitive cell, and ended within 0.03 Å of the higher symmetry of space group R-3."], "on_the_method": {"known_error": "We have no test on magnets or on bands as narrow as its holes', whose masses depend strongly on the functional and the U, and whose real carriers often hop as small polarons."}}, "run_times": {"this_property": ["r²SCAN+U+rVV10 single point with band energies, 5 runs (20 atoms, 100 k-points, spin-polarised): from 36 s (bands at 56 k-points) to 4.1 min (bands at 297 k-points) on 16 vCPUs, summing to 8.9 min.", "BoltzTraP2, band interpolation and Boltzmann transport (20 atoms, 16 bands, 583 irreducible k-points): 11 s on 4 vCPUs (AMD EPYC).", "Together these used 2.4 vCPU-hours."]}}